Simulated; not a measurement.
{"formula": "Ba2NiOsO6", "space_group": "Fm-3m", "property": "surface energy and work function", "of": {"face": "(1 0 0)", "termination": "half a plane of Ba2O2, with NiOsO4 at 1.97 Å beneath it as cut"}, "method": {"name": "r²SCAN on a slab", "program": "dft", "known_error": "In our r²SCAN tests on four faces of Fe and Ni, work functions were 0.25 to 1.0 eV too low, and Fe's mean surface energy matched measurement; other magnets' are untested."}, "notes": ["The slab was started in the crystal's magnetic order, and no other was tried at the face.", "The surface stress is rough: in our test on one face of a metal, it went from 0.8 to 1.9 N/m with the mesh and the thickness.", "The moments are sizes, for each element's outermost atoms, however deep those lie. Each is within a sphere whose radius is about 0.4 of its atom's shortest bond, so a change in that bond at the face changes the value by that alone.", "The cut leaves half of one plane on each side, and a face that ends in a whole plane can have very different values.", "The cut breaks 37.2 Ba–O (2.84 Å) and 6.2 Ni–O (2.08 Å) bonds per nm², for the two new faces together.", "The slab's atoms weren't shaken in DFT, so any distortion that orders the orbitals at the face may have been missed. In our tests with a U on six faces whose ions have a choice of orbitals, shaking lowered two surface energies, by 12 and 23%.", "The slab is bare and stoichiometric. A learned potential (PET-OMat) chose its cut and starting positions, from which r²SCAN relaxed it. A reconstruction may have been missed, and no other thickness was tried.", "The values leave out spin–orbit coupling.", "The remaining notes are on the crystal's structure and ground state.", "Without a U, r²SCAN can turn an insulating oxide or halide with moments into a metal.", "The magnetic orders were compared without spin–orbit coupling, which is strong on Os, and can change which is lowest.", "r²SCAN can give a metal moments that are too large, or that the real one lacks, and can choose the wrong order."], "caution": "Some of these results are doubtful; see the notes after them.", "structure": {"cell": {"a": 8.035}, "sites": [["Ba", "8c", 0.25, 0.25, 0.25], ["Ni", "4a", 0, 0, 0], ["Os", "4b", 0.5, 0.5, 0.5], ["O", "24e", 0.2592, 0, 0]], "relaxed_in": "r²SCAN", "starting_structure": "a calculated one from the Open Quantum Materials Database", "slab": {"atoms": 30, "thickness_A": 12.1, "surface_cell": {"a": 5.68, "b": 5.68, "gamma": 90.0}}}, "values": {"surface_energy_J_per_m2": 1.22, "work_function_eV": 2.31, "tensile_surface_stress_averaged_over_directions_N_per_m": 2.2, "outer_atoms_move_out_from_slab_middle_A": {"O": -0.02, "Ba": -0.23}, "moment_within_spheres_of_topmost_atoms_μB": {"Ni": 1.62, "Os": 0.76}, "their_moment_within_spheres_in_the_crystal_μB": {"Ni": 1.71, "Os": 0.91}}, "ground_state": {"method": "r²SCAN", "program": "dft", "energy_above_hull_meV_per_atom": 0, "magnetic_order": "ferromagnetic"}, "notes_on_the_results": {"notes": ["In r²SCAN+U (U = 2.4 eV on Ni) the crystal is a metal. Here it's relaxed and cut without the U, which our slabs keep only for closed shells, or for magnets with a clear gap. The slab's d or f electrons may still have settled in other orbitals than the crystal's, which isn't checked directly.", "Another cut of this face gives 1.21 J/m², as the mean of its two sides.", "The remaining notes are on the crystal's structure and ground state.", "The Os ions lie on a symmetry axis and, by a rough count from the net moment, may have their d level partly filled. Uniform strains that split it led to no clearly lower state, but no run started from a Jahn–Teller distortion that alternates from ion to ion. So r²SCAN could have missed a gap that needs such a distortion, or an order of the orbitals or charges."]}, "run_times": {"this_property": ["The learned potential PET-OMat, first guess at the structure, which DFT may not use (10 atoms): 10 s on 4 vCPUs (AMD EPYC).", "The learned potential PET-OMat, screening and relaxations of candidate slabs, 3 runs (at most 96 atoms): from 1.7 min (1 face) to 3.1 min (8 faces) on 16 vCPUs (AMD EPYC), summing to 6.5 min.", "r²SCAN relaxation in a fixed cell, 5 runs (spin-polarised, cell with vacuum): from 49 s (40 atoms, 35 k-points, 6 steps) to 3.2 min (60 atoms, 28 k-points, 6 steps) on 16 vCPUs (AMD EPYC), summing to 6.8 min.", "r²SCAN single point, 8 runs (spin-polarised): from 50 s (10 atoms, 1,610 k-points) to 3.5 min (60 atoms, 60 k-points, cell with vacuum) on 16 vCPUs (AMD EPYC), summing to 13 min.", "r²SCAN single point (10 atoms, 1,400 k-points, spin-polarised): 1.9 min on 4 vCPUs (AMD EPYC).", "Together these used 7.2 vCPU-hours.", "These runs were for 5 cuts of its faces together."]}}